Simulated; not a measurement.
{"film": "amorphous In–Ga–Zn oxide (In:Ga:Zn = 1:2:1)", "defect": "none", "method": "Plane-wave PAW DFT in VASP 6.6.1, with the potentials In_d, Ga_d_GW, Zn, O and H, at 450 eV, in a periodic amorphous cell of about 72 metal atoms, made self-consistent at the one k-point (¼, ¼, ¼). Each run begins with a rough one in PBEsol, which in a charged cell gives a BRMIX warning, as it starts from neutral atoms. Every run is a single point at a structure that r²SCAN relaxed in our DFT code, in a cell that a learned potential had quenched. r²SCAN and LAK are meta-GGAs, and HSE06 is a screened hybrid. A quadrupole coupling, as NMR sees it, is C_Q = eQV_zz/h, where V_zz is the largest principal value in size of the electric field gradient at the nucleus, with the atoms at rest and no spin. η is that tensor's asymmetry, from 0 to 1, and near 1 the sign of C_Q means little. Q is 2.85783 for ²H, −25.58 for ¹⁷O, 772 for ¹¹⁵In, 107 for ⁷¹Ga and 122 for ⁶⁷Zn, in mb (Pyykkö, Mol. Phys. 116, 1328, 2018), the last good to 8%. The cores are frozen, so their polarisation is left out. Semicore r²SCAN frees the s and p shells under the metals' d shells, with their _sv_GW potentials at 520 eV. In, Ga and Zn count as bonded to O within 2.65, 2.35 and 2.5 Å, and to H within 2.45, 2.2 and 2.25, and H to O within 1.3.", "film's_making": "The film is modelled by 8 cubic, periodic and stoichiometric cells of 171 atoms, with no surface and no hydrogen of their own. A learned potential cooled each from a melt, at 10 K/ps from 1,900 to 700 K, at no pressure. r²SCAN relaxed the cells to zero pressure, though a cube keeps a shear stress of about 1 GPa, and aged them: it put a vacancy (neutral, and +2) or a proton at each O, or a hydride beside each metal atom, relaxed, undid that and relaxed again, and kept any form that was over 0.04 eV lower with no O–O or metal–metal bond. A wider search can still find lower ones. A sputtered or ALD film isn't made so, and its structure may differ.", "known_errors": "Against PySCF's r²SCAN with all electrons in 11 small molecules, the gradients at In, Ga and Zn were on average 10 to 12% too small with the usual potentials, and 2 to 4% with semicore ones, which free the next s and p shells. With either they were about 4% too small at O, and 3% too large at H. In four cells of amorphous InGaZnO₄, semicore potentials raised In's by 10%, Ga's by 9% and Zn's by 4%. No value here is corrected for that. In five defects' cells with the usual potentials, a cutoff of 600 eV or four k-points moved an element's in r²SCAN by under 1% on average. No larger cell was tried, and no second code has repeated a film.", "lab_check": "Against seven measured couplings of Zn, Ga and O in crystalline oxides and hydroxides, r²SCAN's median miss was 20%, which misses our bar of 15%, LAK's 20% and HSE06's 18%. r²SCAN's were 20 to 26% too small at three Ga, 43% at the one Zn, and up to 17% too large at three O. With semicore potentials, which we tried afterwards, its median miss was 18%. We found none at In or H, or in a film.", "series": "Quadrupole couplings: perfect cells of amorphous In–Ga–Zn oxide (In:Ga:Zn = 1:2:1)", "cell": {"name": "cell 4", "atoms": "In18 Ga36 Zn18 O99", "side_Å": 12.97, "film's_density_g/cm³": 5.66}, "¹¹⁵In": {"columns": "the atom (and its neighbours), its shortest and longest bonds in Å, C_Q in MHz in r²SCAN, LAK, HSE06 and semicore r²SCAN, and η in r²SCAN", "rows": ["0 (6 O) 2.08 2.48 215 215 225 227 0.75", "1 (5 O) 2.05 2.28 -233 -232 -244 -254 0.59", "2 (6 O) 2.05 2.47 -162 -161 -172 172 0.97", "3 (6 O) 2.11 2.41 133 131 141 143 0.58", "4 (6 O) 2.11 2.37 118 119 124 129 0.54", "5 (5 O) 2.05 2.29 119 117 124 136 0.60", "6 (5 O) 2.05 2.18 -104 -102 -109 -124 0.93", "7 (6 O) 2.09 2.48 157 155 167 167 0.47", "8 (6 O) 2.06 2.50 227 225 237 246 0.85", "9 (6 O) 2.06 2.61 -206 -205 -219 -223 0.74", "10 (6 O) 2.06 2.42 205 202 215 221 0.40", "11 (5 O) 2.05 2.21 331 327 349 349 0.53", "12 (6 O) 2.05 2.49 205 202 217 238 0.26", "13 (5 O) 2.15 2.18 236 233 251 260 0.01", "14 (6 O) 2.10 2.46 -218 -216 -231 -233 0.18", "15 (5 O) 2.03 2.26 184 183 192 196 0.98", "16 (5 O) 2.01 2.23 -267 -265 -281 -286 0.73", "17 (6 O) 2.10 2.64 -189 -187 -200 -215 0.92"], "mean_size_of_C_Q_MHz": {"all": {"r²SCAN": 195, "LAK": 193, "HSE06": 205, "semicore r²SCAN": 212}, "the 7 with 5 O": {"r²SCAN": 211, "LAK": 208, "HSE06": 221, "semicore r²SCAN": 229}, "the 11 with 6 O": {"r²SCAN": 185, "LAK": 183, "HSE06": 195, "semicore r²SCAN": 201}}}, "⁷¹Ga": {"columns": "the atom (and its neighbours), its shortest and longest bonds in Å, C_Q in MHz in r²SCAN, LAK, HSE06 and semicore r²SCAN, and η in r²SCAN", "rows": ["18 (4 O) 1.85 1.87 8.0 8.0 8.3 9.4 0.46", "19 (4 O) 1.83 1.88 14.6 14.7 15.1 15.8 0.18", "20 (4 O) 1.79 1.94 -19.7 -19.8 -20.7 -21.7 0.91", "21 (5 O) 1.88 2.04 14.8 14.8 15.2 16.3 0.56", "22 (4 O) 1.79 1.86 15.9 15.9 16.6 16.9 0.28", "23 (5 O) 1.86 2.07 9.3 9.3 9.6 10.0 0.72", "24 (4 O) 1.80 1.87 11.6 11.7 12.1 12.8 0.68", "25 (4 O) 1.83 1.91 -17.8 -18.0 -18.4 -19.3 0.77", "26 (4 O) 1.77 1.90 24.4 24.5 25.4 26.7 0.67", "27 (4 O) 1.79 1.90 -16.9 -16.9 -17.7 -18.4 0.72", "28 (5 O) 1.88 2.04 -10.8 -10.8 -11.3 -11.8 0.89", "29 (4 O) 1.82 1.94 17.7 17.8 18.3 18.9 0.37", "30 (5 O) 1.83 2.14 -25.0 -25.2 -26.1 -27.6 0.86", "31 (5 O) 1.84 2.32 25.7 26.1 26.7 27.2 0.63", "32 (4 O) 1.79 1.91 -27.9 -27.9 -29.3 -30.6 0.91", "33 (4 O) 1.82 1.87 -17.4 -17.4 -18.3 -19.1 0.35", "34 (4 O) 1.87 1.92 -11.9 -11.9 -12.5 -12.8 0.63", "35 (4 O) 1.81 1.89 -12.5 -12.4 -13.1 -13.9 0.76", "36 (4 O) 1.86 1.87 -4.9 -4.9 -5.0 -5.3 0.28", "37 (4 O) 1.81 1.89 -14.2 -14.2 -14.9 -16.1 0.66", "38 (5 O) 1.85 2.05 16.5 16.6 17.0 17.6 0.87", "39 (4 O) 1.83 1.88 11.5 11.4 11.8 12.6 0.58", "40 (4 O) 1.81 1.88 12.1 12.2 12.8 13.3 0.83", "41 (5 O) 1.87 1.98 14.8 14.8 15.4 16.4 0.10", "42 (4 O) 1.80 1.88 -21.9 -22.0 -23.0 -24.4 0.24", "43 (4 O) 1.80 1.90 -18.4 18.5 -19.2 20.6 1.00", "44 (5 O) 1.87 2.02 11.9 12.0 12.3 12.8 0.66", "45 (4 O) 1.83 1.89 24.4 24.4 25.0 27.1 0.57", "46 (4 O) 1.84 1.89 -16.6 -16.7 -17.4 -18.0 0.62", "47 (4 O) 1.83 1.89 -16.0 -16.0 -16.7 -17.3 0.70", "48 (5 O) 1.85 2.13 21.5 21.8 22.1 22.4 0.39", "49 (5 O) 1.88 2.08 10.6 10.7 10.9 12.1 0.30", "50 (4 O) 1.79 1.91 15.2 15.3 16.0 16.3 0.93", "51 (5 O) 1.90 2.02 -13.8 -13.9 -14.4 -15.2 0.86", "52 (4 O) 1.82 1.87 11.8 11.7 12.1 13.1 0.64", "53 (4 O) 1.81 1.89 18.7 18.7 19.5 20.7 0.03"], "mean_size_of_C_Q_MHz": {"all": {"r²SCAN": 16.0, "LAK": 16.1, "HSE06": 16.7, "semicore r²SCAN": 17.5}, "the 25 with 4 O": {"r²SCAN": 16.1, "LAK": 16.1, "HSE06": 16.8, "semicore r²SCAN": 17.7}, "the 11 with 5 O": {"r²SCAN": 15.9, "LAK": 16.0, "HSE06": 16.5, "semicore r²SCAN": 17.2}}}, "⁶⁷Zn": {"columns": "the atom (and its neighbours), its shortest and longest bonds in Å, C_Q in MHz in r²SCAN, LAK, HSE06 and semicore r²SCAN, and η in r²SCAN", "rows": ["54 (4 O) 1.92 2.04 26.8 27.3 27.2 27.8 0.58", "55 (4 O) 1.90 2.02 19.3 19.6 19.4 20.0 0.82", "56 (4 O) 1.92 2.05 -20.6 -20.7 -21.5 -21.0 0.83", "57 (4 O) 1.86 2.04 25.5 26.0 26.1 26.8 0.91", "58 (4 O) 1.85 2.05 22.9 23.3 -23.3 23.1 0.96", "59 (4 O) 1.91 2.10 -26.4 -26.6 -27.7 -27.5 0.34", "60 (4 O) 1.87 2.15 -37.6 -37.8 -39.5 -38.8 0.54", "61 (4 O) 1.87 2.26 39.6 40.3 40.4 41.0 0.69", "62 (5 O) 2.00 2.24 22.0 22.5 22.2 22.7 0.20", "63 (4 O) 1.92 2.08 -15.6 -16.0 -16.4 -17.0 0.71", "64 (4 O) 1.94 1.98 10.4 10.6 10.8 11.0 0.80", "65 (4 O) 1.95 2.01 -16.8 -17.1 -17.6 -17.7 0.34", "66 (4 O) 1.96 2.10 23.7 24.1 23.8 24.4 0.40", "67 (4 O) 1.91 1.99 17.5 17.7 17.9 17.4 0.57", "68 (4 O) 1.91 2.14 -23.1 -23.3 -24.3 -23.6 0.92", "69 (4 O) 1.93 2.00 27.9 28.2 28.1 29.2 0.52", "70 (4 O) 1.93 2.03 36.6 37.3 37.0 37.7 0.39", "71 (4 O) 1.90 2.08 -24.0 -24.2 -25.3 -25.0 0.25"], "mean_size_of_C_Q_MHz": {"all": {"r²SCAN": 24.2, "LAK": 24.6, "HSE06": 24.9, "semicore r²SCAN": 25.1}, "the 17 with 4 O": {"r²SCAN": 24.4, "LAK": 24.7, "HSE06": 25.1, "semicore r²SCAN": 25.2}}}, "¹⁷O": {"columns": "the atom (and its neighbours), its shortest and longest bonds in Å, C_Q in MHz in r²SCAN, LAK, HSE06 and semicore r²SCAN, and η in r²SCAN", "rows": ["72 (GaZn2) 1.87 1.94 3.26 3.13 3.34 3.27 0.54", "73 (In2GaZn) 1.99 2.22 -2.00 -1.79 -2.14 -2.00 0.59", "74 (InGa2Zn) 1.89 2.26 3.93 3.73 4.08 3.93 0.34", "75 (Ga2Zn) 1.83 1.90 5.57 5.19 5.77 5.58 0.21", "76 (GaZn2) 1.83 2.00 4.03 3.78 4.19 4.04 0.79", "77 (In2Zn2) 2.05 2.19 -1.97 -1.85 -2.09 -1.97 0.94", "78 (Zn4) 1.85 2.00 -2.00 -1.91 -2.06 -2.01 0.66", "79 (InGaZn2) 1.85 2.18 -1.84 -1.71 -1.99 -1.86 0.16", "80 (InGa2) 1.88 2.04 3.61 3.39 3.74 3.62 0.59", "81 (In3Ga) 1.89 2.47 2.93 -2.77 3.06 2.93 0.98", "82 (GaZn2) 1.83 1.94 5.01 4.58 5.20 5.01 0.68", "83 (InGa2) 1.81 2.20 -3.81 -3.67 -3.92 -3.82 0.79", "84 (Ga3) 1.85 1.90 6.20 5.79 6.41 6.22 0.26", "85 (In3Ga) 1.88 2.22 -2.14 -2.08 -2.20 -2.15 0.97", "86 (In2Ga) 1.86 2.13 6.67 6.29 6.89 6.66 0.01", "87 (Ga3) 1.88 1.90 4.57 4.37 4.70 4.59 0.33", "88 (Ga2Zn) 1.84 2.05 5.09 4.66 5.30 5.10 0.67", "89 (In2Zn) 1.93 2.22 2.76 2.52 2.95 2.75 0.74", "90 (GaZn3) 1.93 2.02 1.45 1.43 1.50 1.44 0.56", "91 (In2Ga) 1.80 2.26 4.66 4.33 4.84 4.67 0.84", "92 (Ga3Zn) 1.91 2.15 -3.17 -3.01 -3.33 -3.19 0.25", "93 (InGaZn2) 1.92 2.41 2.02 1.99 1.98 2.01 0.64", "94 (Ga3) 1.86 1.89 6.04 5.72 6.22 6.06 0.54", "95 (In2Zn2) 1.97 2.21 2.88 2.78 2.97 2.89 0.36", "96 (InGa2) 1.89 2.13 5.76 5.49 5.90 5.77 0.33", "97 (In2GaZn) 1.90 2.20 -1.43 -1.36 -1.49 -1.43 0.86", "98 (Ga3) 1.85 1.90 5.23 4.79 5.45 5.24 0.15", "99 (Ga2) 1.79 1.81 -6.06 -5.65 -6.31 -6.08 0.64", "100 (InGa2) 1.83 2.32 6.37 6.00 6.58 6.39 0.37", "101 (InGa2) 1.86 2.14 6.53 6.12 6.75 6.55 0.08", "102 (Ga2Zn) 1.83 2.03 -5.50 -5.16 -5.75 -5.53 0.74", "103 (InGaZn) 1.79 2.15 5.58 5.11 5.83 5.59 0.61", "104 (InGaZn2) 1.90 2.21 2.69 2.45 2.86 2.69 0.61", "105 (InGa2) 1.85 2.09 6.02 5.52 6.28 6.04 0.13", "106 (InGa2) 1.80 2.16 6.37 5.96 6.57 6.38 0.63", "107 (In3Ga) 1.98 2.23 1.69 1.67 1.72 1.69 0.40", "108 (InGa2) 1.83 2.22 5.28 5.00 5.44 5.30 0.29", "109 (Ga2Zn) 1.85 1.91 5.90 5.52 6.09 5.91 0.24", "110 (In3Ga) 2.04 2.22 1.44 1.41 1.44 1.42 0.55", "111 (In2Ga2) 1.92 2.42 -2.76 -2.71 -2.78 -2.77 0.38", "112 (InGa2) 1.85 2.14 4.83 4.56 5.02 4.85 0.49", "113 (Ga2Zn) 1.85 2.04 4.46 4.15 4.67 4.47 0.89", "114 (Ga2Zn2) 1.87 2.15 -3.80 -3.66 -3.92 -3.81 0.86", "115 (GaZn2) 1.88 1.95 4.97 4.67 5.12 4.97 0.32", "116 (In2Ga) 1.81 2.11 4.52 4.13 4.74 4.53 0.72", "117 (Ga2Zn) 1.82 2.00 5.22 4.78 5.45 5.23 0.70", "118 (InGa2Zn) 1.85 2.42 -3.46 -3.29 -3.59 -3.47 0.34", "119 (InGa2Zn) 1.88 2.23 1.13 1.12 -1.10 1.13 0.79", "120 (In4) 2.11 2.50 2.26 2.06 2.44 2.25 0.65", "121 (In2GaZn) 1.87 2.48 2.76 2.65 2.87 2.75 0.93", "122 (Ga2Zn) 1.82 1.97 5.24 4.81 5.44 5.25 0.52", "123 (In3Zn) 2.02 2.19 -2.13 -1.99 -2.21 -2.11 0.83", "124 (InGaZn) 1.81 2.15 4.42 -4.17 4.58 4.43 0.97", "125 (Ga2Zn) 1.85 2.03 5.62 5.27 5.81 5.62 0.47", "126 (InGa2) 1.80 2.09 6.67 6.27 6.85 6.67 0.22", "127 (InGaZn) 1.86 2.12 3.93 3.52 4.15 3.93 0.55", "128 (Ga2Zn) 1.84 1.94 5.46 5.14 5.62 5.46 0.57", "129 (InGa2) 1.86 2.06 4.37 3.98 4.65 4.38 0.23", "130 (In2GaZn) 1.92 2.29 2.70 2.60 2.79 2.70 0.33", "131 (Ga2Zn) 1.84 1.98 5.31 5.00 5.47 5.32 0.31", "132 (Ga2Zn) 1.82 1.99 4.68 4.35 4.85 4.69 0.46", "133 (In2Zn) 1.91 2.09 5.81 5.31 6.07 5.80 0.15", "134 (Ga2Zn) 1.84 1.94 3.16 2.96 3.29 3.17 0.52", "135 (InGa2) 1.85 2.20 3.31 -3.11 3.49 3.34 0.98", "136 (InGa2) 1.82 2.24 5.61 5.29 5.81 5.62 0.55", "137 (Ga2Zn) 1.81 1.98 5.15 4.72 5.38 5.16 0.38", "138 (Ga2Zn) 1.81 2.02 5.62 5.24 5.80 5.62 0.86", "139 (Ga3) 1.82 2.09 5.79 5.37 5.98 5.81 0.38", "140 (InGa2) 1.85 2.10 5.40 5.05 5.62 5.42 0.13", "141 (InGa2Zn) 1.87 2.61 3.79 3.52 3.95 3.79 0.39", "142 (Ga2Zn) 1.87 1.96 4.65 4.31 4.86 4.67 0.11", "143 (InGa2) 1.87 2.11 6.71 6.36 6.91 6.73 0.18", "144 (In2GaZn) 1.89 2.32 -3.84 -3.70 -3.98 -3.83 0.53", "145 (InZn2) 1.87 2.06 4.28 4.07 4.40 4.28 0.17", "146 (In3Ga) 1.94 2.46 2.64 2.63 2.63 2.64 0.63", "147 (In2GaZn) 1.91 2.49 -3.08 -2.88 -3.23 -3.09 0.98", "148 (Ga2Zn2) 1.89 2.32 2.95 2.80 3.02 2.94 0.53", "149 (In2Ga2) 1.87 2.48 2.99 2.84 3.09 3.00 0.58", "150 (InGa2) 1.86 2.16 5.77 5.42 5.98 5.79 0.61", "151 (Ga3) 1.84 1.88 5.76 5.33 6.01 5.79 0.37", "152 (In2Zn) 1.92 2.10 5.56 5.13 5.86 5.57 0.41", "153 (Ga2Zn) 1.85 1.90 5.57 5.23 5.75 5.59 0.42", "154 (Ga2Zn) 1.79 1.96 4.74 4.47 4.86 4.74 0.68", "155 (InGa2) 1.86 2.15 4.89 4.54 5.14 4.90 0.38", "156 (In3Ga) 2.06 2.37 -2.98 -2.83 -3.08 -2.96 0.88", "157 (InGaZn) 1.79 2.05 5.02 4.57 5.26 5.01 0.24", "158 (InGaZn) 1.77 2.06 4.33 3.96 4.54 4.33 0.89", "159 (InGaZn) 1.79 2.11 4.81 4.45 4.99 4.82 0.47", "160 (Ga3) 1.85 1.95 6.06 5.66 6.28 6.08 0.26", "161 (In2GaZn) 1.89 2.64 5.05 4.78 5.20 5.05 0.29", "162 (In2Ga) 1.86 2.13 4.50 4.18 4.69 4.50 0.38", "163 (In2GaZn) 1.95 2.28 2.47 2.30 2.66 2.47 0.49", "164 (In2Ga) 1.86 2.07 5.19 4.65 5.50 5.19 0.54", "165 (InGa2Zn) 1.91 2.14 -2.71 -2.65 -2.77 -2.72 0.43", "166 (InGa2) 1.86 2.16 5.87 5.57 6.07 5.88 0.40", "167 (InGa2) 1.83 2.08 5.89 5.56 6.07 5.89 0.26", "168 (Ga2Zn) 1.87 1.97 5.41 5.08 5.57 5.42 0.45", "169 (Ga3) 1.86 1.91 6.11 5.68 6.36 6.13 0.17", "170 (In2Ga) 1.83 2.14 6.13 5.79 6.34 6.13 0.56"], "mean_size_of_C_Q_MHz": {"all": {"r²SCAN": 4.34, "LAK": 4.07, "HSE06": 4.5, "semicore r²SCAN": 4.35}, "the 65 with 3 metals": {"r²SCAN": 5.18, "LAK": 4.83, "HSE06": 5.37, "semicore r²SCAN": 5.19}, "the 33 with 4 metals": {"r²SCAN": 2.64, "LAK": 2.51, "HSE06": 2.73, "semicore r²SCAN": 2.64}}}, "run_times": ["r²SCAN ground state, with core levels and field gradients, in VASP (171 atoms): 1,137 s on 16 vCPUs (AMD EPYC).", "LAK ground state, with core levels and field gradients, in VASP (171 atoms): 567 s on 16 vCPUs (Intel Xeon).", "HSE06 ground state, with core levels and field gradients, in VASP (171 atoms): 3,365 s on 16 vCPUs (AMD EPYC).", "semicore r²SCAN ground state, with core levels and field gradients, in VASP (171 atoms): 3,227 s on 16 vCPUs (AMD EPYC)."]}